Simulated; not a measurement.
{"material": "amorphous Si₀.₆Ti₀.₄O₂ on GaN", "family": "amorphous insulators on GaN and silicon carbide", "design": {"channel": "GaN", "host": "Si", "guest": "Ti", "share": 0.4, "nitrogen": 0}, "what": "one periodic stack of amorphous Si₀.₆Ti₀.₄O₂ and GaN(0001), with two interfaces", "formula": "Ga120Ti16H18N120O89Si24", "method": "Quenched from the melt with the learned potential PET-MAD, and partly relaxed in r²SCAN with the channel's inner planes held. The barriers use this stack's line-up, HSE06 edges for the channel, and dielectric-dependent PBE0 edges for the vibrating glass. The channel is two mirrored halves, whose backs are capped with hydrogen and face each other across a gap.", "check_against_measurements": {"summary": "Barriers for holes were compared with 18 photoemission values from three groups, mostly of simple oxides on GaN. A change of insulator within one group's values was 0.63 eV off, against 1.03 eV for predicting no change, but among the metal oxides alone it was hardly better than predicting no change. Barriers for electrons failed the same check (1.6 eV off, no better than no change), and oxynitrides, the interface's own dipole and the other properties are unchecked.", "properties": {"barrier for holes": {"bar": "missed, with an error in a change of 0.63 eV, where 0.5 was allowed and predicting no change gives 1.03", "least_change_taken_as_resolved": "0.65 eV"}}, "failed": {"barrier for electrons": "an error in a change of 1.63 eV, against a bar of 0.50 and 1.60 for predicting no change"}}, "known_limit": "Against 12 measured cases on GaN and SiC, ten of this method's conduction edges were within about 0.8 eV, as often high as low. MgO's was about 3 eV too low, and that of an oxide of Al and Ti 1.5 eV too high. So a change in the barrier for electrons between insulators was no better than predicting none.", "caveats": ["By our own rule, a cell is partly crystallised if its cations' strongest Bragg peak is over half a perfect crystal's. Glassy ones have 0.15 to 0.4 of it, and some lie between.", "The hybrid's gaps of these glasses can miss those of real films by about 2 eV either way. Silica's is 9.9 eV against a measured 8.9 (Afanas'ev and Stesmans, 2000), and MgO's barriers on GaN are 2.3 eV for holes and 0.1 for electrons, against a measured 1.2 and 2.8 (Supardan and colleagues, 2019)."], "against_photoemission": "This very pair wasn't compared. In the check's SiO₂ on GaN, the barrier for holes is within 0.1 eV of the median of 2 series of measurements (whose values span 1.2 eV). This design may miss by another amount.", "quench_ps": 13.8, "partly_crystallised": false, "strongest_bragg_peak_of_the_cations": 0.218, "barriers_ev": {"electrons": 2.033, "holes": 1.879}, "r2scan_gap_at_one_k_point_ev": 2.373, "largest_force_left_ev_angstrom": 0.116, "structure_from_learned_potential": {"lattice_angstrom": [[9.567, 5.524, 0.0], [-9.567, 5.524, 0.0], [0.0, 0.0, 48.084]], "sites_fractional": [["Ga", 0.0007, 0.5052, 0.5824], ["Ga", 0.1707, 0.8386, 0.5845], ["Ga", 0.0006, 0.0022, 0.5812], ["Ga", 0.1618, 0.3389, 0.5849], ["Ga", 0.3368, 0.6714, 0.5851], ["Ga", 0.3347, 0.1698, 0.5771], ["Ga", 0.5006, 0.5086, 0.5803], ["Ga", 0.6687, 0.8326, 0.5832], ["Ga", 0.503, 0.0042, 0.5857], ["Ga", 0.6733, 0.3349, 0.5834], ["Ga", 0.834, 0.668, 0.5858], ["Ga", 0.8322, 0.1655, 0.5825], ["N", 0.1708, 0.673, 0.5705], ["N", 0.3385, 0.0048, 0.5695], ["N", 0.1702, 0.1749, 0.5703], ["N", 0.327, 0.5016, 0.5696], ["N", 0.5025, 0.8378, 0.5713], ["N", 0.5043, 0.3381, 0.5714], ["N", 0.6736, 0.6707, 0.5689], ["N", 0.8333, 0.0019, 0.5683], ["N", 0.6656, 0.1654, 0.5699], ["N", 0.8331, 0.5034, 0.57], ["N", 0.0021, 0.8339, 0.571], ["N", 0.9953, 0.3337, 0.5696], ["Ga", 0.1678, 0.6677, 0.53], ["Ga", 0.3342, 0.9986, 0.5289], ["Ga", 0.1656, 0.1682, 0.5289], ["Ga", 0.3311, 0.5004, 0.5295], ["Ga", 0.5004, 0.8339, 0.5303], ["Ga", 0.5025, 0.3353, 0.529], ["Ga", 0.6695, 0.6687, 0.5291], ["Ga", 0.8324, 0.0001, 0.5289], ["Ga", 0.6663, 0.1655, 0.5296], ["Ga", 0.8337, 0.5012, 0.5297], ["Ga", 0.9998, 0.8321, 0.5301], ["Ga", 0.999, 0.3331, 0.5295], ["N", 0.0, 0.5, 0.5162], ["N", 0.1667, 0.8333, 0.5162], ["N", 0.0, 0.0, 0.5162], ["N", 0.1667, 0.3333, 0.5162], ["N", 0.3333, 0.6667, 0.5162], ["N", 0.3333, 0.1667, 0.5162], ["N", 0.5, 0.5, 0.5162], ["N", 0.6667, 0.8333, 0.5162], ["N", 0.5, 0.0, 0.5162], ["N", 0.6667, 0.3333, 0.5162], ["N", 0.8333, 0.6667, 0.5162], ["N", 0.8333, 0.1667, 0.5162], ["Ga", 0.0, 0.5, 0.4755], ["Ga", 0.1667, 0.8333, 0.4755], ["Ga", 0.0, 0.0, 0.4755], ["Ga", 0.1667, 0.3333, 0.4755], ["Ga", 0.3333, 0.6667, 0.4755], ["Ga", 0.3333, 0.1667, 0.4755], ["Ga", 0.5, 0.5, 0.4755], ["Ga", 0.6667, 0.8333, 0.4755], ["Ga", 0.5, 0.0, 0.4755], ["Ga", 0.6667, 0.3333, 0.4755], ["Ga", 0.8333, 0.6667, 0.4755], ["Ga", 0.8333, 0.1667, 0.4755], ["N", 0.1667, 0.6667, 0.4622], ["N", 0.3333, 1.0, 0.4622], ["N", 0.1667, 0.1667, 0.4622], ["N", 0.3333, 0.5, 0.4622], ["N", 0.5, 0.8333, 0.4622], ["N", 0.5, 0.3333, 0.4622], ["N", 0.6667, 0.6667, 0.4622], ["N", 0.8333, 1.0, 0.4622], ["N", 0.6667, 0.1667, 0.4622], ["N", 0.8333, 0.5, 0.4622], ["N", 0.0, 0.8333, 0.4622], ["N", 1.0, 0.3333, 0.4622], ["Ga", 0.1667, 0.6667, 0.4215], ["Ga", 0.3333, 1.0, 0.4215], ["Ga", 0.1667, 0.1667, 0.4215], ["Ga", 0.3333, 0.5, 0.4215], ["Ga", 0.5, 0.8333, 0.4215], ["Ga", 0.5, 0.3333, 0.4215], ["Ga", 0.6667, 0.6667, 0.4215], ["Ga", 0.8333, 1.0, 0.4215], ["Ga", 0.6667, 0.1667, 0.4215], ["Ga", 0.8333, 0.5, 0.4215], ["Ga", 0.0, 0.8333, 0.4215], ["Ga", 1.0, 0.3333, 0.4215], ["N", 0.0, 0.5, 0.4082], ["N", 0.1667, 0.8333, 0.4082], ["N", 0.0, 0.0, 0.4082], ["N", 0.1667, 0.3333, 0.4082], ["N", 0.3333, 0.6667, 0.4082], ["N", 0.3333, 0.1667, 0.4082], ["N", 0.5, 0.5, 0.4082], ["N", 0.6667, 0.8333, 0.4082], ["N", 0.5, 0.0, 0.4082], ["N", 0.6667, 0.3333, 0.4082], ["N", 0.8333, 0.6667, 0.4082], ["N", 0.8333, 0.1667, 0.4082], ["Ga", 0.0, 0.5, 0.3675], ["Ga", 0.1667, 0.8333, 0.3675], ["Ga", 0.0, 0.0, 0.3675], ["Ga", 0.1667, 0.3333, 0.3675], ["Ga", 0.3333, 0.6667, 0.3675], ["Ga", 0.3333, 0.1667, 0.3675], ["Ga", 0.5, 0.5, 0.3675], ["Ga", 0.6667, 0.8333, 0.3675], ["Ga", 0.5, 0.0, 0.3675], ["Ga", 0.6667, 0.3333, 0.3675], ["Ga", 0.8333, 0.6667, 0.3675], ["Ga", 0.8333, 0.1667, 0.3675], ["N", 0.1667, 0.6667, 0.3541], ["N", 0.3333, 1.0, 0.3541], ["N", 0.1667, 0.1667, 0.3541], ["N", 0.3333, 0.5, 0.3541], ["N", 0.5, 0.8333, 0.3541], ["N", 0.5, 0.3333, 0.3541], ["N", 0.6667, 0.6667, 0.3541], ["N", 0.8333, 1.0, 0.3541], ["N", 0.6667, 0.1667, 0.3541], ["N", 0.8333, 0.5, 0.3541], ["N", 0.0, 0.8333, 0.3541], ["N", 1.0, 0.3333, 0.3541], ["H", 0.3333, 1.0, 0.3329], ["H", 0.1667, 0.1667, 0.3329], ["H", 0.3333, 0.5, 0.3329], ["H", 0.5, 0.8333, 0.3329], ["H", 0.6667, 0.6667, 0.3329], ["H", 0.6667, 0.1667, 0.3329], ["H", 0.8333, 0.5, 0.3329], ["H", 0.0, 0.8333, 0.3329], ["H", 1.0, 0.3333, 0.3329], ["Ga", 0.0033, 0.5033, 0.998], ["Ga", 0.1665, 0.8352, 0.0025], ["Ga", 0.0001, 0.0022, 0.9975], ["Ga", 0.1622, 0.3288, 0.002], ["Ga", 0.3309, 0.669, 0.0022], ["Ga", 0.3325, 0.1653, 0.9985], ["Ga", 0.4994, 0.5036, 0.9997], ["Ga", 0.6622, 0.8317, 0.0009], ["Ga", 0.4973, 0.9952, 0.001], ["Ga", 0.6664, 0.3317, 0.0046], ["Ga", 0.827, 0.6634, 0.999], ["Ga", 0.8319, 0.1669, 0.9995], ["N", 0.1641, 0.6657, 0.0151], ["N", 0.3352, 0.0036, 0.014], ["N", 0.1675, 0.1644, 0.0134], ["N", 0.3315, 0.5, 0.0136], ["N", 0.4968, 0.8297, 0.0151], ["N", 0.4998, 0.3355, 0.0121], ["N", 0.6641, 0.6647, 0.0146], ["N", 0.8328, 0.9999, 0.0125], ["N", 0.6643, 0.1658, 0.0143], ["N", 0.8344, 0.4992, 0.0124], ["N", 0.9946, 0.8321, 0.012], ["N", 0.997, 0.3347, 0.013], ["Ga", 0.1662, 0.666, 0.0547], ["Ga", 0.3342, 0.001, 0.0541], ["Ga", 0.1667, 0.1655, 0.0538], ["Ga", 0.3335, 0.5004, 0.0541], ["Ga", 0.4998, 0.8326, 0.0548], ["Ga", 0.4988, 0.3336, 0.0539], ["Ga", 0.6663, 0.6663, 0.0542], ["Ga", 0.8338, 0.0, 0.0533], ["Ga", 0.6667, 0.1657, 0.0546], ["Ga", 0.8352, 0.5013, 0.0538], ["Ga", 0.9986, 0.8336, 0.0533], ["Ga", 0.9992, 0.334, 0.0536], ["N", 0.0, 0.5, 0.0673], ["N", 0.1667, 0.8333, 0.0673], ["N", 0.0, 0.0, 0.0673], ["N", 0.1667, 0.3333, 0.0673], ["N", 0.3333, 0.6667, 0.0673], ["N", 0.3333, 0.1667, 0.0673], ["N", 0.5, 0.5, 0.0673], ["N", 0.6667, 0.8333, 0.0673], ["N", 0.5, 0.0, 0.0673], ["N", 0.6667, 0.3333, 0.0673], ["N", 0.8333, 0.6667, 0.0673], ["N", 0.8333, 0.1667, 0.0673], ["Ga", 0.0, 0.5, 0.108], ["Ga", 0.1667, 0.8333, 0.108], ["Ga", 0.0, 0.0, 0.108], ["Ga", 0.1667, 0.3333, 0.108], ["Ga", 0.3333, 0.6667, 0.108], ["Ga", 0.3333, 0.1667, 0.108], ["Ga", 0.5, 0.5, 0.108], ["Ga", 0.6667, 0.8333, 0.108], ["Ga", 0.5, 0.0, 0.108], ["Ga", 0.6667, 0.3333, 0.108], ["Ga", 0.8333, 0.6667, 0.108], ["Ga", 0.8333, 0.1667, 0.108], ["N", 0.1667, 0.6667, 0.1213], ["N", 0.3333, 1.0, 0.1213], ["N", 0.1667, 0.1667, 0.1213], ["N", 0.3333, 0.5, 0.1213], ["N", 0.5, 0.8333, 0.1213], ["N", 0.5, 0.3333, 0.1213], ["N", 0.6667, 0.6667, 0.1213], ["N", 0.8333, 1.0, 0.1213], ["N", 0.6667, 0.1667, 0.1213], ["N", 0.8333, 0.5, 0.1213], ["N", 0.0, 0.8333, 0.1213], ["N", 1.0, 0.3333, 0.1213], ["Ga", 0.1667, 0.6667, 0.162], ["Ga", 0.3333, 1.0, 0.162], ["Ga", 0.1667, 0.1667, 0.162], ["Ga", 0.3333, 0.5, 0.162], ["Ga", 0.5, 0.8333, 0.162], ["Ga", 0.5, 0.3333, 0.162], ["Ga", 0.6667, 0.6667, 0.162], ["Ga", 0.8333, 1.0, 0.162], ["Ga", 0.6667, 0.1667, 0.162], ["Ga", 0.8333, 0.5, 0.162], ["Ga", 0.0, 0.8333, 0.162], ["Ga", 1.0, 0.3333, 0.162], ["N", 0.0, 0.5, 0.1754], ["N", 0.1667, 0.8333, 0.1754], ["N", 0.0, 0.0, 0.1754], ["N", 0.1667, 0.3333, 0.1754], ["N", 0.3333, 0.6667, 0.1754], ["N", 0.3333, 0.1667, 0.1754], ["N", 0.5, 0.5, 0.1754], ["N", 0.6667, 0.8333, 0.1754], ["N", 0.5, 0.0, 0.1754], ["N", 0.6667, 0.3333, 0.1754], ["N", 0.8333, 0.6667, 0.1754], ["N", 0.8333, 0.1667, 0.1754], ["Ga", 0.0, 0.5, 0.2161], ["Ga", 0.1667, 0.8333, 0.2161], ["Ga", 0.0, 0.0, 0.2161], ["Ga", 0.1667, 0.3333, 0.2161], ["Ga", 0.3333, 0.6667, 0.2161], ["Ga", 0.3333, 0.1667, 0.2161], ["Ga", 0.5, 0.5, 0.2161], ["Ga", 0.6667, 0.8333, 0.2161], ["Ga", 0.5, 0.0, 0.2161], ["Ga", 0.6667, 0.3333, 0.2161], ["Ga", 0.8333, 0.6667, 0.2161], ["Ga", 0.8333, 0.1667, 0.2161], ["N", 0.1667, 0.6667, 0.2294], ["N", 0.3333, 1.0, 0.2294], ["N", 0.1667, 0.1667, 0.2294], ["N", 0.3333, 0.5, 0.2294], ["N", 0.5, 0.8333, 0.2294], ["N", 0.5, 0.3333, 0.2294], ["N", 0.6667, 0.6667, 0.2294], ["N", 0.8333, 1.0, 0.2294], ["N", 0.6667, 0.1667, 0.2294], ["N", 0.8333, 0.5, 0.2294], ["N", 0.0, 0.8333, 0.2294], ["N", 1.0, 0.3333, 0.2294], ["H", 0.3333, 1.0, 0.2506], ["H", 0.1667, 0.1667, 0.2506], ["H", 0.3333, 0.5, 0.2506], ["H", 0.5, 0.8333, 0.2506], ["H", 0.6667, 0.6667, 0.2506], ["H", 0.6667, 0.1667, 0.2506], ["H", 0.8333, 0.5, 0.2506], ["H", 0.0, 0.8333, 0.2506], ["H", 1.0, 0.3333, 0.2506], ["O", 0.3578, 0.2865, 0.7469], ["O", 0.5592, 0.2145, 0.742], ["O", 0.0324, 0.5536, 0.9609], ["Ti", 0.1683, 0.5385, 0.7927], ["Ti", 0.4019, 0.3917, 0.8981], ["Si", 0.7635, 0.5122, 0.8518], ["Si", 0.2228, 0.2055, 0.8612], ["O", 0.0277, 0.0348, 0.9602], ["O", 0.7254, 0.095, 0.7342], ["O", 0.9452, 0.5835, 0.6815], ["Ti", 0.5819, 0.0728, 0.7552], ["Si", 0.3935, 0.1614, 0.7458], ["O", 0.1761, 0.5463, 0.6627], ["Si", 0.7593, 0.049, 0.7047], ["O", 0.3482, 0.7154, 0.6227], ["O", 0.8115, 0.1299, 0.6227], ["O", 0.9106, 0.121, 0.8118], ["Ti", 0.7206, 0.2107, 0.6471], ["Si", 0.9414, 0.8187, 0.7712], ["O", 0.4092, 0.7584, 0.6987], ["O", 0.1955, 0.3746, 0.7136], ["O", 0.1022, 0.9147, 0.917], ["O", 0.8377, 0.6516, 0.6238], ["O", 0.2245, 0.1833, 0.8957], ["O", 0.3944, 0.3117, 0.6905], ["Ti", 0.9556, 0.7474, 0.7068], ["O", 0.7895, 0.8115, 0.9209], ["O", 0.9, 0.2999, 0.8473], ["O", 0.7691, 0.6205, 0.9627], ["O", 0.1086, 0.8977, 0.7754], ["O", 0.9339, 0.1248, 0.7053], ["O", 0.2904, 0.7342, 0.8466], ["Si", 0.9936, 0.692, 0.8174], ["O", 0.4959, 0.033, 0.6247], ["Si", 0.4175, 0.7217, 0.8317], ["Si", 0.845, 0.9979, 0.6307], ["O", 0.3793, 0.0288, 0.9207], ["O", 0.5483, 0.8784, 0.8274], ["O", 0.254, 0.9082, 0.8763], ["O", 0.993, 0.0365, 0.6174], ["O", 0.7516, 0.3949, 0.875], ["O", 0.6967, 0.881, 0.707], ["Si", 0.2668, 0.867, 0.8456], ["Ti", 0.3021, 0.488, 0.9488], ["O", 0.3658, 0.102, 0.7776], ["Si", 0.0686, 0.4408, 0.6389], ["O", 0.6754, 0.0242, 0.9187], ["O", 0.5017, 0.5796, 0.6139], ["O", 0.4663, 0.6367, 0.8514], ["Si", 0.4536, 0.1789, 0.9363], ["Ti", 0.7719, 0.9439, 0.9036], ["Si", 0.2356, 0.897, 0.9096], ["O", 0.9876, 0.2032, 0.7601], ["O", 0.0204, 0.931, 0.6994], ["O", 0.1389, 0.7684, 0.7149], ["O", 0.1275, 0.3598, 0.6213], ["O", 0.812, 0.1731, 0.9625], ["O", 0.8917, 0.732, 0.7422], ["O", 0.5983, 0.482, 0.6538], ["O", 0.3302, 0.8799, 0.6674], ["Ti", 0.3375, 0.704, 0.6591], ["Ti", 0.546, 0.7158, 0.6994], ["O", 0.4834, 0.3101, 0.9165], ["O", 0.2002, 0.8331, 0.9661], ["Si", 0.6608, 0.0931, 0.9475], ["O", 0.0525, 0.6037, 0.8018], ["O", 0.6995, 0.3075, 0.6201], ["O", 0.4732, 0.5113, 0.9605], ["Ti", 0.0847, 0.0642, 0.9247], ["O", 0.3528, 0.6483, 0.802], ["Si", 0.5519, 0.0248, 0.8225], ["Ti", 0.0446, 0.3388, 0.7343], ["Ti", 0.7851, 0.5696, 0.6571], ["Si", 0.3028, 0.2276, 0.6636], ["O", 0.7084, 0.8601, 0.6202], ["O", 0.315, 0.0493, 0.7205], ["O", 0.299, 0.653, 0.9619], ["O", 0.2049, 0.7408, 0.9189], ["O", 0.6331, 0.1345, 0.8474], ["O", 0.5544, 0.5895, 0.901], ["Ti", 0.2198, 0.035, 0.8015], ["Ti", 0.6646, 0.6698, 0.943], ["O", 0.1105, 0.3843, 0.8128], ["O", 0.3496, 0.1728, 0.9607], ["O", 0.1367, 0.4898, 0.7568], ["O", 0.1328, 0.8416, 0.8263], ["O", 0.9358, 0.3401, 0.6604], ["O", 0.6964, 0.0913, 0.6782], ["Si", 0.7526, 0.2959, 0.849], ["O", 0.3423, 0.3481, 0.6403], ["O", 0.2113, 0.8952, 0.6205], ["O", 0.1355, 0.1331, 0.7918], ["O", 0.7296, 0.397, 0.8264], ["O", 0.9247, 0.633, 0.8474], ["O", 0.8853, 0.7138, 0.7982], ["O", 0.609, 0.2113, 0.9458], ["O", 0.6735, 0.5873, 0.8552], ["Si", 0.1747, 0.6922, 0.9514], ["O", 0.9223, 0.3773, 0.7152], ["O", 0.0888, 0.2235, 0.8546], ["O", 0.9535, 0.073, 0.9039], ["O", 0.1677, 0.338, 0.964], ["O", 0.388, 0.9868, 0.8258], ["O", 0.867, 0.9816, 0.6631], ["O", 0.4317, 0.9157, 0.7427], ["Si", 0.9959, 0.0481, 0.6849], ["O", 0.7329, 0.3551, 0.6731], ["Ti", 0.3165, 0.8864, 0.7117], ["Si", 0.9781, 0.0958, 0.7837], ["Si", 0.3432, 0.9785, 0.6405], ["O", 0.644, 0.7875, 0.9643], ["O", 0.1395, 0.1597, 0.6706], ["Si", 0.0017, 0.2552, 0.832], ["O", 0.8899, 0.9338, 0.7732], ["O", 0.7967, 0.6914, 0.6841], ["O", 0.695, 0.8354, 0.8723], ["O", 0.0115, 0.5204, 0.62], ["O", 0.2342, 0.1033, 0.8393], ["O", 0.4624, 0.6175, 0.6646], ["O", 0.3708, 0.3571, 0.8615], ["O", 0.5377, 0.9716, 0.9659], ["Si", 0.8913, 0.4186, 0.6856], ["Si", 0.6013, 0.6676, 0.8701], ["O", 0.6167, 0.0856, 0.7926], ["Ti", 0.3656, 0.3969, 0.7193], ["Si", 0.4759, 0.5061, 0.6431], ["O", 0.5053, 0.5791, 0.7237], ["O", 0.2818, 0.4441, 0.9134], ["O", 0.3466, 0.1174, 0.6526]]}, "structure_after_r2scan": {"lattice_angstrom": [[9.567, 5.524, 0.0], [-9.567, 5.524, 0.0], [0.0, 0.0, 48.084]], "sites_fractional": [["Ga", 0.0012, 0.5046, 0.5828], ["Ga", 0.1703, 0.8385, 0.5846], ["Ga", 0.0008, 0.0016, 0.5812], ["Ga", 0.1623, 0.3383, 0.5848], ["Ga", 0.3368, 0.6714, 0.5849], ["Ga", 0.3348, 0.1697, 0.5774], ["Ga", 0.5016, 0.508, 0.581], ["Ga", 0.6688, 0.8323, 0.5836], ["Ga", 0.5024, 0.0035, 0.5854], ["Ga", 0.6739, 0.3336, 0.584], ["Ga", 0.8341, 0.6676, 0.5852], ["Ga", 0.8326, 0.1644, 0.5829], ["N", 0.1707, 0.6727, 0.5706], ["N", 0.338, 0.0044, 0.5695], ["N", 0.1702, 0.1746, 0.5703], ["N", 0.329, 0.5018, 0.57], ["N", 0.5027, 0.8373, 0.5713], ["N", 0.5052, 0.3378, 0.5716], ["N", 0.6731, 0.6706, 0.569], ["N", 0.8334, 0.0015, 0.5684], ["N", 0.6664, 0.1649, 0.5701], ["N", 0.8337, 0.5021, 0.5701], ["N", 0.0025, 0.8339, 0.5708], ["N", 0.9959, 0.3334, 0.5699], ["Ga", 0.1677, 0.6676, 0.5301], ["Ga", 0.3341, 0.9986, 0.529], ["Ga", 0.1657, 0.1683, 0.529], ["Ga", 0.3315, 0.5005, 0.5297], ["Ga", 0.5006, 0.834, 0.5304], ["Ga", 0.5027, 0.3354, 0.5292], ["Ga", 0.6693, 0.6688, 0.5292], ["Ga", 0.8323, 0.0001, 0.5289], ["Ga", 0.6666, 0.1657, 0.5298], ["Ga", 0.8337, 0.5009, 0.5298], ["Ga", 0.9999, 0.8322, 0.5301], ["Ga", 0.9989, 0.3331, 0.5296], ["N", 0.0, 0.5, 0.5162], ["N", 0.1667, 0.8333, 0.5162], ["N", 0.0, 0.0, 0.5162], ["N", 0.1667, 0.3333, 0.5162], ["N", 0.3333, 0.6667, 0.5162], ["N", 0.3333, 0.1667, 0.5162], ["N", 0.5, 0.5, 0.5162], ["N", 0.6667, 0.8333, 0.5162], ["N", 0.5, 0.0, 0.5162], ["N", 0.6667, 0.3333, 0.5162], ["N", 0.8333, 0.6667, 0.5162], ["N", 0.8333, 0.1667, 0.5162], ["Ga", 0.0, 0.5, 0.4755], ["Ga", 0.1667, 0.8333, 0.4755], ["Ga", 0.0, 0.0, 0.4755], ["Ga", 0.1667, 0.3333, 0.4755], ["Ga", 0.3333, 0.6667, 0.4755], ["Ga", 0.3333, 0.1667, 0.4755], ["Ga", 0.5, 0.5, 0.4755], ["Ga", 0.6667, 0.8333, 0.4755], ["Ga", 0.5, 0.0, 0.4755], ["Ga", 0.6667, 0.3333, 0.4755], ["Ga", 0.8333, 0.6667, 0.4755], ["Ga", 0.8333, 0.1667, 0.4755], ["N", 0.1667, 0.6667, 0.4622], ["N", 0.3333, 1.0, 0.4622], ["N", 0.1667, 0.1667, 0.4622], ["N", 0.3333, 0.5, 0.4622], ["N", 0.5, 0.8333, 0.4622], ["N", 0.5, 0.3333, 0.4622], ["N", 0.6667, 0.6667, 0.4622], ["N", 0.8333, 1.0, 0.4622], ["N", 0.6667, 0.1667, 0.4622], ["N", 0.8333, 0.5, 0.4622], ["N", 0.0, 0.8333, 0.4622], ["N", 1.0, 0.3333, 0.4622], ["Ga", 0.1667, 0.6667, 0.4215], ["Ga", 0.3333, 1.0, 0.4215], ["Ga", 0.1667, 0.1667, 0.4215], ["Ga", 0.3333, 0.5, 0.4215], ["Ga", 0.5, 0.8333, 0.4215], ["Ga", 0.5, 0.3333, 0.4215], ["Ga", 0.6667, 0.6667, 0.4215], ["Ga", 0.8333, 1.0, 0.4215], ["Ga", 0.6667, 0.1667, 0.4215], ["Ga", 0.8333, 0.5, 0.4215], ["Ga", 0.0, 0.8333, 0.4215], ["Ga", 1.0, 0.3333, 0.4215], ["N", 0.0, 0.5, 0.4082], ["N", 0.1667, 0.8333, 0.4082], ["N", 0.0, 0.0, 0.4082], ["N", 0.1667, 0.3333, 0.4082], ["N", 0.3333, 0.6667, 0.4082], ["N", 0.3333, 0.1667, 0.4082], ["N", 0.5, 0.5, 0.4082], ["N", 0.6667, 0.8333, 0.4082], ["N", 0.5, 0.0, 0.4082], ["N", 0.6667, 0.3333, 0.4082], ["N", 0.8333, 0.6667, 0.4082], ["N", 0.8333, 0.1667, 0.4082], ["Ga", 0.0, 0.5, 0.3675], ["Ga", 0.1667, 0.8333, 0.3675], ["Ga", 0.0, 0.0, 0.3675], ["Ga", 0.1667, 0.3333, 0.3675], ["Ga", 0.3333, 0.6667, 0.3675], ["Ga", 0.3333, 0.1667, 0.3675], ["Ga", 0.5, 0.5, 0.3675], ["Ga", 0.6667, 0.8333, 0.3675], ["Ga", 0.5, 0.0, 0.3675], ["Ga", 0.6667, 0.3333, 0.3675], ["Ga", 0.8333, 0.6667, 0.3675], ["Ga", 0.8333, 0.1667, 0.3675], ["N", 0.1667, 0.6667, 0.3541], ["N", 0.3333, 1.0, 0.3541], ["N", 0.1667, 0.1667, 0.3541], ["N", 0.3333, 0.5, 0.3541], ["N", 0.5, 0.8333, 0.3541], ["N", 0.5, 0.3333, 0.3541], ["N", 0.6667, 0.6667, 0.3541], ["N", 0.8333, 1.0, 0.3541], ["N", 0.6667, 0.1667, 0.3541], ["N", 0.8333, 0.5, 0.3541], ["N", 0.0, 0.8333, 0.3541], ["N", 1.0, 0.3333, 0.3541], ["H", 0.3333, 1.0, 0.3329], ["H", 0.1667, 0.1667, 0.3329], ["H", 0.3333, 0.5, 0.3329], ["H", 0.5, 0.8333, 0.3329], ["H", 0.6667, 0.6667, 0.3329], ["H", 0.6667, 0.1667, 0.3329], ["H", 0.8333, 0.5, 0.3329], ["H", 0.0, 0.8333, 0.3329], ["H", 1.0, 0.3333, 0.3329], ["Ga", 0.0024, 0.5005, 0.9985], ["Ga", 0.1666, 0.8324, 0.0022], ["Ga", 0.0026, 0.001, 0.9965], ["Ga", 0.1627, 0.3272, 0.0019], ["Ga", 0.331, 0.6664, 0.0019], ["Ga", 0.3346, 0.1626, 0.9991], ["Ga", 0.4993, 0.5013, 0.9998], ["Ga", 0.6627, 0.8289, 0.0003], ["Ga", 0.4967, 0.9927, 0.0003], ["Ga", 0.6659, 0.3312, 0.0052], ["Ga", 0.8278, 0.6625, 0.9994], ["Ga", 0.8305, 0.1627, 0.9984], ["N", 0.1646, 0.6632, 0.0151], ["N", 0.3348, 0.9993, 0.0141], ["N", 0.1685, 0.1626, 0.0131], ["N", 0.3318, 0.4983, 0.0136], ["N", 0.4977, 0.8281, 0.0147], ["N", 0.4998, 0.3345, 0.0129], ["N", 0.6641, 0.6627, 0.0145], ["N", 0.8341, 0.9973, 0.0119], ["N", 0.6644, 0.1642, 0.0136], ["N", 0.8346, 0.4982, 0.0127], ["N", 0.9959, 0.8312, 0.0119], ["N", 0.9955, 0.3306, 0.0126], ["Ga", 0.1665, 0.666, 0.0546], ["Ga", 0.3341, 0.0003, 0.0541], ["Ga", 0.1665, 0.1651, 0.0536], ["Ga", 0.3335, 0.5003, 0.0541], ["Ga", 0.4999, 0.8324, 0.0545], ["Ga", 0.4986, 0.3337, 0.0541], ["Ga", 0.6663, 0.6663, 0.0542], ["Ga", 0.8341, 0.9995, 0.0529], ["Ga", 0.6666, 0.165, 0.0543], ["Ga", 0.8352, 0.5014, 0.054], ["Ga", 0.9989, 0.8338, 0.0531], ["Ga", 0.9988, 0.3332, 0.0534], ["N", 0.0, 0.5, 0.0673], ["N", 0.1667, 0.8333, 0.0673], ["N", 0.0, 0.0, 0.0673], ["N", 0.1667, 0.3333, 0.0673], ["N", 0.3333, 0.6667, 0.0673], ["N", 0.3333, 0.1667, 0.0673], ["N", 0.5, 0.5, 0.0673], ["N", 0.6667, 0.8333, 0.0673], ["N", 0.5, 0.0, 0.0673], ["N", 0.6667, 0.3333, 0.0673], ["N", 0.8333, 0.6667, 0.0673], ["N", 0.8333, 0.1667, 0.0673], ["Ga", 0.0, 0.5, 0.108], ["Ga", 0.1667, 0.8333, 0.108], ["Ga", 0.0, 0.0, 0.108], ["Ga", 0.1667, 0.3333, 0.108], ["Ga", 0.3333, 0.6667, 0.108], ["Ga", 0.3333, 0.1667, 0.108], ["Ga", 0.5, 0.5, 0.108], ["Ga", 0.6667, 0.8333, 0.108], ["Ga", 0.5, 0.0, 0.108], ["Ga", 0.6667, 0.3333, 0.108], ["Ga", 0.8333, 0.6667, 0.108], ["Ga", 0.8333, 0.1667, 0.108], ["N", 0.1667, 0.6667, 0.1213], ["N", 0.3333, 1.0, 0.1213], ["N", 0.1667, 0.1667, 0.1213], ["N", 0.3333, 0.5, 0.1213], ["N", 0.5, 0.8333, 0.1213], ["N", 0.5, 0.3333, 0.1213], ["N", 0.6667, 0.6667, 0.1213], ["N", 0.8333, 1.0, 0.1213], ["N", 0.6667, 0.1667, 0.1213], ["N", 0.8333, 0.5, 0.1213], ["N", 0.0, 0.8333, 0.1213], ["N", 1.0, 0.3333, 0.1213], ["Ga", 0.1667, 0.6667, 0.162], ["Ga", 0.3333, 1.0, 0.162], ["Ga", 0.1667, 0.1667, 0.162], ["Ga", 0.3333, 0.5, 0.162], ["Ga", 0.5, 0.8333, 0.162], ["Ga", 0.5, 0.3333, 0.162], ["Ga", 0.6667, 0.6667, 0.162], ["Ga", 0.8333, 1.0, 0.162], ["Ga", 0.6667, 0.1667, 0.162], ["Ga", 0.8333, 0.5, 0.162], ["Ga", 0.0, 0.8333, 0.162], ["Ga", 1.0, 0.3333, 0.162], ["N", 0.0, 0.5, 0.1754], ["N", 0.1667, 0.8333, 0.1754], ["N", 0.0, 0.0, 0.1754], ["N", 0.1667, 0.3333, 0.1754], ["N", 0.3333, 0.6667, 0.1754], ["N", 0.3333, 0.1667, 0.1754], ["N", 0.5, 0.5, 0.1754], ["N", 0.6667, 0.8333, 0.1754], ["N", 0.5, 0.0, 0.1754], ["N", 0.6667, 0.3333, 0.1754], ["N", 0.8333, 0.6667, 0.1754], ["N", 0.8333, 0.1667, 0.1754], ["Ga", 0.0, 0.5, 0.2161], ["Ga", 0.1667, 0.8333, 0.2161], ["Ga", 0.0, 0.0, 0.2161], ["Ga", 0.1667, 0.3333, 0.2161], ["Ga", 0.3333, 0.6667, 0.2161], ["Ga", 0.3333, 0.1667, 0.2161], ["Ga", 0.5, 0.5, 0.2161], ["Ga", 0.6667, 0.8333, 0.2161], ["Ga", 0.5, 0.0, 0.2161], ["Ga", 0.6667, 0.3333, 0.2161], ["Ga", 0.8333, 0.6667, 0.2161], ["Ga", 0.8333, 0.1667, 0.2161], ["N", 0.1667, 0.6667, 0.2294], ["N", 0.3333, 1.0, 0.2294], ["N", 0.1667, 0.1667, 0.2294], ["N", 0.3333, 0.5, 0.2294], ["N", 0.5, 0.8333, 0.2294], ["N", 0.5, 0.3333, 0.2294], ["N", 0.6667, 0.6667, 0.2294], ["N", 0.8333, 1.0, 0.2294], ["N", 0.6667, 0.1667, 0.2294], ["N", 0.8333, 0.5, 0.2294], ["N", 0.0, 0.8333, 0.2294], ["N", 1.0, 0.3333, 0.2294], ["H", 0.3333, 1.0, 0.2506], ["H", 0.1667, 0.1667, 0.2506], ["H", 0.3333, 0.5, 0.2506], ["H", 0.5, 0.8333, 0.2506], ["H", 0.6667, 0.6667, 0.2506], ["H", 0.6667, 0.1667, 0.2506], ["H", 0.8333, 0.5, 0.2506], ["H", 0.0, 0.8333, 0.2506], ["H", 1.0, 0.3333, 0.2506], ["O", 0.3574, 0.2807, 0.7496], ["O", 0.5577, 0.209, 0.7446], ["O", 0.0279, 0.5435, 0.9612], ["Ti", 0.1629, 0.512, 0.793], ["Ti", 0.4007, 0.3779, 0.8973], ["Si", 0.7551, 0.4798, 0.8507], ["Si", 0.2175, 0.1799, 0.8615], ["O", 0.0374, 0.0269, 0.959], ["O", 0.7255, 0.0949, 0.733], ["O", 0.9462, 0.5771, 0.6815], ["Ti", 0.5838, 0.0668, 0.7556], ["Si", 0.3914, 0.1544, 0.7478], ["O", 0.1773, 0.5417, 0.6633], ["Si", 0.7555, 0.0417, 0.7041], ["O", 0.3472, 0.7097, 0.6228], ["O", 0.8159, 0.1309, 0.623], ["O", 0.899, 0.0956, 0.8124], ["Ti", 0.7237, 0.2103, 0.6478], ["Si", 0.9348, 0.7967, 0.7712], ["O", 0.4002, 0.7541, 0.6993], ["O", 0.1867, 0.3488, 0.714], ["O", 0.0863, 0.8857, 0.9135], ["O", 0.8384, 0.6501, 0.623], ["O", 0.2149, 0.1589, 0.8959], ["O", 0.3944, 0.3015, 0.6927], ["Ti", 0.962, 0.749, 0.707], ["O", 0.7921, 0.8064, 0.9212], ["O", 0.8901, 0.2666, 0.8499], ["O", 0.7711, 0.6193, 0.963], ["O", 0.1019, 0.8768, 0.7754], ["O", 0.9307, 0.1213, 0.7049], ["O", 0.282, 0.7042, 0.8449], ["Si", 0.9873, 0.6659, 0.8166], ["O", 0.492, 0.0286, 0.624], ["Si", 0.412, 0.6929, 0.8309], ["Si", 0.8463, 0.9969, 0.6311], ["O", 0.3638, 0.0129, 0.9201], ["O", 0.5417, 0.8499, 0.8262], ["O", 0.2537, 0.8819, 0.8754], ["O", 0.9925, 0.0318, 0.6175], ["O", 0.7398, 0.3654, 0.8747], ["O", 0.6928, 0.8739, 0.7071], ["Si", 0.2606, 0.8387, 0.8447], ["Ti", 0.3041, 0.4811, 0.9482], ["O", 0.3596, 0.0873, 0.7789], ["Si", 0.0705, 0.437, 0.6392], ["O", 0.6621, 0.9945, 0.9174], ["O", 0.5108, 0.5761, 0.6152], ["O", 0.4627, 0.6135, 0.8518], ["Si", 0.4534, 0.163, 0.9354], ["Ti", 0.7659, 0.9263, 0.9011], ["Si", 0.2267, 0.8768, 0.9083], ["O", 0.9773, 0.1759, 0.7602], ["O", 0.0233, 0.9354, 0.7025], ["O", 0.1413, 0.7664, 0.7144], ["O", 0.1303, 0.3571, 0.6216], ["O", 0.8043, 0.1462, 0.9614], ["O", 0.8865, 0.7154, 0.7415], ["O", 0.6059, 0.4875, 0.6575], ["O", 0.3315, 0.88, 0.6673], ["Ti", 0.3361, 0.7021, 0.6591], ["Ti", 0.535, 0.7107, 0.7013], ["O", 0.477, 0.2945, 0.9162], ["O", 0.1941, 0.8225, 0.9657], ["Si", 0.6546, 0.0724, 0.9457], ["O", 0.0502, 0.5833, 0.8003], ["O", 0.6994, 0.3072, 0.6209], ["O", 0.4735, 0.5034, 0.9606], ["Ti", 0.0678, 0.0347, 0.9221], ["O", 0.3499, 0.6147, 0.8016], ["Si", 0.5458, 0.997, 0.8222], ["Ti", 0.0347, 0.313, 0.7344], ["Ti", 0.7945, 0.5733, 0.6567], ["Si", 0.3057, 0.2259, 0.6649], ["O", 0.7075, 0.8611, 0.6205], ["O", 0.3155, 0.0475, 0.7214], ["O", 0.2953, 0.6429, 0.962], ["O", 0.2, 0.7241, 0.9189], ["O", 0.6233, 0.1012, 0.8482], ["O", 0.5582, 0.573, 0.9001], ["Ti", 0.2109, 0.0126, 0.8021], ["Ti", 0.6645, 0.6626, 0.9429], ["O", 0.096, 0.3594, 0.8138], ["O", 0.3716, 0.1669, 0.9626], ["O", 0.1333, 0.4615, 0.7572], ["O", 0.1244, 0.8153, 0.8264], ["O", 0.9364, 0.336, 0.6606], ["O", 0.6924, 0.0809, 0.6772], ["Si", 0.7427, 0.263, 0.8498], ["O", 0.3488, 0.3525, 0.643], ["O", 0.2075, 0.8905, 0.6209], ["O", 0.1253, 0.1096, 0.793], ["O", 0.7233, 0.3618, 0.826], ["O", 0.9161, 0.6009, 0.8462], ["O", 0.8786, 0.6879, 0.7976], ["O", 0.6125, 0.1942, 0.9403], ["O", 0.6641, 0.5548, 0.8533], ["Si", 0.1701, 0.681, 0.9515], ["O", 0.9246, 0.3714, 0.7157], ["O", 0.0847, 0.1977, 0.8541], ["O", 0.9443, 0.0603, 0.9017], ["O", 0.1708, 0.3341, 0.9641], ["O", 0.3817, 0.9577, 0.8249], ["O", 0.8696, 0.9777, 0.6634], ["O", 0.4339, 0.9134, 0.7424], ["Si", 0.9976, 0.0454, 0.6853], ["O", 0.7326, 0.3449, 0.6744], ["Ti", 0.3183, 0.8874, 0.7115], ["Si", 0.968, 0.0713, 0.7845], ["Si", 0.3422, 0.9767, 0.6403], ["O", 0.6381, 0.7779, 0.9638], ["O", 0.1407, 0.1546, 0.6705], ["Si", 0.9919, 0.2278, 0.8329], ["O", 0.8805, 0.909, 0.7743], ["O", 0.8182, 0.705, 0.6816], ["O", 0.7025, 0.8111, 0.8701], ["O", 0.0122, 0.5161, 0.6205], ["O", 0.2295, 0.0758, 0.8402], ["O", 0.4658, 0.6215, 0.6655], ["O", 0.3645, 0.3315, 0.8613], ["O", 0.5265, 0.9618, 0.965], ["Si", 0.8923, 0.4132, 0.6864], ["Si", 0.6027, 0.6443, 0.8687], ["O", 0.6153, 0.0655, 0.7931], ["Ti", 0.3605, 0.3855, 0.7212], ["Si", 0.4843, 0.5091, 0.645], ["O", 0.4928, 0.5722, 0.7249], ["O", 0.283, 0.432, 0.9129], ["O", 0.3479, 0.1173, 0.652]]}, "definitions": "The barrier for holes is the channel's valence edge less the insulator's, and that for electrons is the insulator's conduction edge less the channel's. By our own rule, the glass's valence edge passes over one filled level for every 20 anions, which in oxides usually puts it 0.2 to 0.7 eV under the highest, and with nitrogen can put it further. Its conduction edge passes over up to as many empty levels that are spread over fewer than ten atoms.", "run_times": ["r²SCAN and HSE06 on the channel's crystal (4 atoms): 11 s on 16 vCPUs (Intel Xeon).", "melt, quench and vibrations of the glass with PET-MAD, 6 runs (111 atoms): 844 to 1,694 s each on 4 vCPUs (AMD EPYC, Intel Xeon).", "r²SCAN relaxation of the glass in the DFT code, 6 runs (111 atoms): 128 to 650 s each on 16 vCPUs (AMD EPYC).", "levels of the glass in the DFT code, once with HSE06 and twice with dielectric-dependent PBE0, 6 runs (111 atoms): 292 to 588 s each on 16 vCPUs (AMD EPYC, Intel Xeon).", "melt and quench of the insulator on the channel with PET-MAD, 10 runs (297 atoms): 1,269 to 1,766 s each on 16 vCPUs (AMD EPYC).", "r²SCAN relaxation of the stack in the DFT code, 10 runs (387 atoms): 393 to 1,180 s each on 16 vCPUs (AMD EPYC, Intel Xeon)."]}